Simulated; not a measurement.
{"formula": "CsUTe2Cl", "space_group": "P2_1/m", "property": "band gap", "method": {"name": "HSE06, without phonons or spin–orbit coupling", "program": "dft", "known_error": "We have no test on such magnets, and in our tests on four magnetic dioxides of actinides HSE06 missed the measured gap by 0.3 eV on average."}, "notes": ["Whether the gap is direct is judged in the zone of the magnetic cell, which is twice as large as the crystal's primitive cell and folds its bands.", "Spin–orbit coupling, which is left out, splits the 5f bands of uranium, and may change this gap markedly.", "HSE06 with spin–orbit coupling isn't set up here for magnets.", "The remaining notes are on the crystal's structure and ground state.", "A partly filled 5f shell has several states in r²SCAN, and a calculation can end in one that is up to 0.1 eV per atom above the lowest, with another gap and another ranking of the magnetic orders.", "The ground state's moments on uranium are the spins alone, without the orbital moments that spin–orbit coupling brings. The real moments on uranium, and their order, may be quite different, or they may vanish.", "r²SCAN+rVV10 can choose the wrong magnetic order, or give one to a crystal that really has none."], "caution": "The crystal's structure or ground state is in some doubt; see the notes after the results.", "structure": {"cell": {"a": 9.509, "b": 4.529, "c": 9.631, "beta": 108.38}, "sites": [["Cs", "2e", 0.1751, 0.25, 0.2932], ["U", "2e", 0.351, 0.25, 0.8091], ["Te", "2e", 0.5977, 0.25, 0.3752], ["Te", "2e", 0.6958, 0.25, 0.9889], ["Cl", "2e", 0.0678, 0.25, 0.6614]], "relaxed_in": "r²SCAN+rVV10", "starting_structure": "a calculated one from the Alexandria database"}, "values": {"band_gap_eV": 1.54, "gap_type": "indirect", "least_direct_gap_eV": 1.72, "band_gap_with_spin_orbit_eV": null}, "ground_state": {"method": "r²SCAN+rVV10", "program": "dft", "energy_above_hull_meV_per_atom": 76, "band_gap_eV": 0.61, "magnetic_order": "antiferromagnetic"}, "notes_on_the_results": {"notes": ["The remaining notes are on the crystal's structure and ground state.", "The crystal's relaxation moved far from the starting structure.", "r²SCAN puts the filled 5f levels of uranium too high and the empty ones too low, so the real gap may be much wider than r²SCAN's. Spin–orbit coupling, which is left out, splits the 5f bands of uranium, and may change the band gap markedly."]}, "run_times": {"this_property": ["HSE06 single point with band energies, 2 runs (20 atoms, 12 k-points, bands at 8 k-points, spin-polarised): 38 to 44 min each on 32 vCPUs (Intel Xeon).", "PBEsol+U single point, 2 runs (20 atoms, 4 k-points, spin-polarised): 34 to 98 s each on 4 vCPUs (Intel Xeon).", "PBEsol+U search for the lowest filling of the orbitals (20 atoms, 4 k-points, spin-polarised, light settings): 2.0 min on 4 vCPUs (Intel Xeon).", "Together these used 44 vCPU-hours."]}}